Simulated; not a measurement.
{"formula": "Sr2CoIrO6", "space_group": "P-1", "property": "effective masses", "method": {"name": "r²SCAN+U without spin–orbit coupling or phonons, as the bare bands' conductivity masses, averaged over each edge's carriers at 300 K", "program": "The DFT code and BoltzTraP2 26.3.1"}, "notes": ["A carrier's mass is the harmonic mean over directions.", "The distance to the next band is the least at one k-point, among the states within 0.1 eV of the edge.", "Spin–orbit coupling on its heavy atoms can change the masses markedly.", "The moments are held in their order, which a real crystal may have lost at 300 K. Another order, even of nearly the same energy, can halve or double a heavy mass.", "These masses can depend strongly on the U, and with the same U two codes differed by a quarter in one of our tests. Real carriers in such a crystal may hop as small polarons, which are left out.", "The remaining notes are on the crystal's structure and ground state.", "With spin–orbit coupling a gap in r²SCAN+U is usually too narrow, so it needn't be nearer the real one than the gap without.", "The magnetic orders were compared without spin–orbit coupling, which is strong on Ir, and can change which is lowest.", "r²SCAN+U can choose the wrong magnetic order, or give one to a crystal that really has none.", "With a U, an order of the d orbitals can distort a crystal far more than it really does."], "caution": "Some of these results are doubtful; see the notes after them.", "values": {"electron_mass_mₑ": 3.2, "electron_masses_by_direction_mₑ": {"at 17° from [101]": 2.4, "at 30° from the normal to the ac plane": 2.8, "at 2° from [11−1]": 6.9}, "electron_density_of_states_mass_mₑ": 4.0, "effective_density_of_conduction_states_at_300_K_per_cm3": 2e+20, "distance_to_the_next_conduction_band_of_its_spin_eV": 0.0, "hole_mass_mₑ": 3.2, "hole_masses_by_direction_mₑ": {"along [1−10]": 2.0, "at 16° from [111]": 3.4, "at 16° from [11−1]": 6.5}, "hole_density_of_states_mass_mₑ": 3.2, "effective_density_of_valence_states_at_300_K_per_cm3": 1.5e+20, "distance_to_the_next_valence_band_of_its_spin_eV": 0.05}, "structure": {"cell": {"a": 5.568, "b": 5.59, "c": 7.917, "alpha": 89.93, "beta": 89.9, "gamma": 89.52}, "sites": [["Sr", "2i", 0.0192, 0.5038, 0.7507], ["Sr", "2i", 0.4791, 0.003, 0.2489], ["Co", "1a", 0, 0, 0], ["Co", "1h", 0.5, 0.5, 0.5], ["Ir", "1b", 0, 0, 0.5], ["Ir", "1e", 0.5, 0.5, 0], ["O", "2i", 0.013, 0.9498, 0.2586], ["O", "2i", 0.213, 0.2684, 0.4776], ["O", "2i", 0.2341, 0.2823, 0.0214], ["O", "2i", 0.273, 0.788, 0.5311], ["O", "2i", 0.2808, 0.7651, 0.9687], ["O", "2i", 0.494, 0.5492, 0.2415]], "relaxed_in": "r²SCAN+U (U = 2.3 eV on Co)", "starting_structure": "a calculated one from the Alexandria database"}, "ground_state": {"method": "r²SCAN+U", "program": "dft", "energy_above_hull_meV_per_atom": 0, "magnetic_order": "antiferromagnetic"}, "notes_on_the_results": {"notes": ["The gap of these bands, 0.63 eV, is well under HSE06's, 1.32, but HSE06 can overstate the gaps of such compounds, so either may be the nearer.", "The magnetic cell is twice as large as the crystal's primitive cell. That folds the bands, so the next band can be the same one, brought from another wavevector.", "The remaining notes are on the crystal's structure and ground state.", "The crystal's relaxation began in space group P2_1/c with 20 atoms in the primitive cell, and didn't keep that symmetry.", "The ground state's band edges weren't searched for again with spin–orbit coupling, so its gap with that may be too wide.", "The crystal has moments on Ir, which has no U, and in our tests on such compounds the gap in r²SCAN+U was typically a third of HSE06's."], "on_the_method": {"known_error": "We have no test on magnets or on bands as narrow as its electrons' and holes', whose masses depend strongly on the functional and the U, and whose real carriers often hop as small polarons."}}, "run_times": {"this_property": ["r²SCAN+U single point with band energies, 7 runs (40 atoms, 96 k-points, spin-polarised): from 83 s (bands at 56 k-points) to 4.5 min (bands at 294 k-points) on 16 vCPUs (AMD EPYC), summing to 19 min.", "BoltzTraP2, band interpolation and Boltzmann transport (40 atoms, 28 bands, 576 irreducible k-points): 10 s on 4 vCPUs (AMD EPYC).", "Together these used 5.0 vCPU-hours."]}}